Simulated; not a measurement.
{"formula": "Ni2Pd6Pt", "space_group": "C2/m", "property": "relaxed structure and formation energy", "method": {"name": "r²SCAN", "program": "dft", "known_error": "On magnetic metals in our tests, it missed measured formation enthalpies by 0.08 eV per atom and volumes by 2% on average. Its competing phases and elements may have used any of our builds. Put on one zero, their energies agreed within 0.13 meV per atom in nine of ten, but about one magnetic run in fifty ended in another state."}, "notes": ["A learned potential took the relaxation's first steps, and DFT finished it. No distortion of lower symmetry was looked for, except any that an order of spins or orbitals brings, so the crystal may be unstable against one.", "The values with spin–orbit coupling rest on a further run, with no atom moved and the spins started along c. All the others leave it out.", "The hull is built from a list of measured and predicted phases of these elements, in the same method. Most of those were relaxed by a learned potential and then loosely by DFT, which in a few left the potential's cell as it was.", "In our tests the cohesive energies of 22 transition metals missed by 0.4 eV per atom on average, and a compound carries its elements' errors in proportion.", "The states at the Fermi level are averaged over about 0.1 eV.", "A label such as Pd1 counts that element's sites, in the structure's order.", "The formation energy is relative to ferromagnetic fcc Ni, fcc Pd (ferromagnetic in r²SCAN, unlike the real metal; the moments lower that metal by about 10 meV per Pd atom) and fcc Pt.", "Our list of phases has no other structure of this formula, so none was compared.", "r²SCAN can give a metal moments that are too large, or that the real one lacks, and can choose the wrong order."], "structure": {"cell": {"a": 8.678, "b": 3.886, "c": 8.079, "beta": 110.29}, "sites": [["Ni", "4i", 0.3406, 0, 0.4434], ["Pd", "4i", 0.0178, 0, 0.3452], ["Pd", "4i", 0.3176, 0, 0.758], ["Pd", "4i", 0.3391, 0, 0.1178], ["Pt", "2a", 0, 0, 0]], "relaxed_in": "r²SCAN", "before_relaxation": {"source": "a calculated one from the Alexandria database", "space_group": "C2/m", "cell": {"a": 8.719, "b": 3.909, "c": 8.187, "beta": 109.9}, "sites": [["Ni", "4i", 0.3414, 0, 0.4455], ["Pd", "4i", 0.0167, 0, 0.3457], ["Pd", "4i", 0.3193, 0, 0.7609], ["Pd", "4i", 0.3389, 0, 0.1167], ["Pt", "2a", 0, 0, 0]]}}, "values": {"formation_energy_eV_per_atom": -0.012, "energy_above_hull_meV_per_atom": 31, "cohesive_energy_eV_per_atom": 4.41, "band_gap_eV": 0.0, "states_at_fermi_level_per_eV_per_atom": 0.9, "unenhanced_sommerfeld_coefficient_mJ_per_K2_per_mol_of_atoms": 2.12, "density_g_per_cm3": 12.36, "volume_Å3_per_atom": 14.2, "magnetic_order": "ferromagnetic", "kind_of_order_is_decided_in_this_method": true, "net_moment_μB_per_formula_unit": 4.11, "formation_energy_with_spin_orbit_eV_per_atom": -0.011, "band_gap_with_spin_orbit_eV": 0.0, "states_at_fermi_level_with_spin_orbit_per_eV_per_atom": 0.91, "dimensions_of_bonding": 3, "is_polar": false, "nearest_neighbours_Å": {"Ni–Ni": 2.6, "Ni–Pd": 2.6, "Pd–Pt": 2.74}, "neighbours": {"Ni": "3 Ni (1 at 2.60 and 2 at 2.84 Å) and 9 Pd at 2.60 to 2.76 Å [cuboctahedron]", "Pd1": "5 Ni (2 at 2.60, 1 at 2.63 and 2 at 2.76 Å), 6 Pd at 2.62 to 2.75 Å and 1 Pt at 2.74 Å [cuboctahedron]", "Pd2": "3 Ni (2 at 2.60 and 1 at 2.62 Å), 7 Pd at 2.71 to 2.85 Å and 2 Pt at 2.82 Å [cuboctahedron]", "Pd3": "1 Ni at 2.63 Å, 3 Pt (2 at 2.75 and 1 at 2.76 Å) and 8 Pd at 2.75 to 2.85 Å [cuboctahedron]", "Pt": "12 Pd at 2.74 to 2.82 Å [cuboctahedron]"}, "shortest_distances_of_other_pairs_Å": {"Ni–Pt": 3.77, "Pt–Pt": 3.89}, "lowest_mixture_of_other_formulas": [{"formula": "NiPd3", "space_group": "P4/mmm", "share_of_atoms": 0.444, "formation_energy_eV_per_atom": -0.023, "structure_is_by_analogy": true}, {"formula": "NiPd2Pt", "space_group": "P4mm", "share_of_atoms": 0.444, "formation_energy_eV_per_atom": -0.073, "structure_is_by_analogy": true}, {"formula": "Pd", "share_of_atoms": 0.111}], "energy_above_that_mixture_meV_per_atom": 31}, "run_times": {"relaxation_and_ground_state": ["The learned potential PET-OMat, first guess at the structure, which DFT may not use (9 atoms): 12 s on 4 vCPUs (AMD EPYC).", "r²SCAN single point, 2 runs (9 atoms): 15 s (72 k-points, spin-polarised) and 21 s (400 k-points, light settings) on 4 vCPUs (AMD EPYC).", "r²SCAN single point, 18 runs (spin-polarised): from 13 s (9 atoms, 400 k-points, light settings) to 3.5 min (36 atoms, 120 k-points, light settings) on 16 vCPUs (AMD EPYC), summing to 12 min.", "r²SCAN relaxation, 3 runs (spin-polarised): from 22 s (9 atoms, 288 k-points, 5 steps) to 55 s (18 atoms, 150 k-points, 5 steps) on 16 vCPUs (AMD EPYC), summing to 2.0 min.", "r²SCAN single point with band energies (9 atoms, 810 k-points, bands at 482 k-points, spin-polarised): 67 s on 16 vCPUs (AMD EPYC).", "r²SCAN single point with density of states (9 atoms, 144 k-points, 1,152-point k-mesh for the density of states, spin-polarised): 25 s on 16 vCPUs (AMD EPYC).", "r²SCAN+SOC single point with density of states (9 atoms, 144 k-points, 1,152-point k-mesh for the density of states): 71 s on 16 vCPUs (AMD EPYC).", "Together these used 4.5 vCPU-hours."]}}